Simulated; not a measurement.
{"material": "amorphous Hf₇₂Al₂₈ oxide", "family": "amorphous high-κ oxides", "design": {"base": "Hf", "second": "Al", "second_percent": 28, "third": null, "third_percent": 0, "fourth": null, "fourth_percent": 0, "nitrogen": 0}, "nominal_atomic_percent": {"Al": 9.79, "Hf": 25.17, "O": 65.03}, "method": "One cell of this glass, which learned potentials quenched from the melt and DFT then relaxed. One cell's values scatter about the glass's. Springs kept the hot anions from pairing. So fast a quench leaves more disorder than a real glass has, and the composition may really crystallise or unmix. VASP then calculated the cells in r²SCAN+rVV10 at one k-point, without spin. A cell counts as relaxed if no force is over 0.15 eV/Å. A learned potential proposes how the ions follow a strain or a field, and directions in which it slides are pinned. That can leave one cell's modulus a fifth too high. The moduli are Voigt's averages, an upper bound. Neighbours are counted within 1.32 times the cation's usual distance to its three nearest anions, and their means are over the cations. The mean bond length averages each kind of bond's median. The formation energy is from the elements' crystals and molecules, whose runs had their own cutoff and k-meshes, with no correction. The electrons' responses are plain r²SCAN's. The spectrum is of independent electrons on a finer mesh, with the empty bands raised by HSE06's shift. Tauc's line is fitted where α is 30,000 to 200,000 per cm, and no gap is given where it ends well below the cells' lowest transitions. The index is at 633 nm, from ε∞ in a finite field, with that spectrum's dispersion.", "check_against_measurements": {"summary": "Against measurements on dense films and bulk glasses of oxides and oxynitrides, this method's mean error, and its root-mean-square error in a change, were: density 1% low and 5% (45 cases); Young's modulus 18% low and 21% (29 cases); index 1% high and 3% (34 cases); dielectric constant κ 3% low and 37% (76 cases); Tauc gap 13% low and 23% (31 cases, and 1 with no value). Over amorphous materials of all sorts, they were 1% high and 2% for 50 bond lengths, and 1% high and 13% for 53 coordination numbers. No formation energy or thermal conductivity was compared.", "properties": {"density": {"bar": "met", "least_change_taken_as_resolved": "12%"}, "Young's modulus": {"bar": "missed, with an error in a change of 21% (23% among films), against a bar of 11% and 64% for predicting no change", "least_change_taken_as_resolved": "26%"}, "refractive index": {"bar": "missed, with an error in a change of 4.1% among films, against a bar of 3.5% and 19% for predicting no change", "least_change_taken_as_resolved": "7%"}, "dielectric constant κ": {"bar": "missed, with an error in a change of 37% (45% among films), against a bar of 15% and 90% for predicting no change", "least_change_taken_as_resolved": "57%"}, "Tauc gap": {"bar": "missed, with an error in a change of 23%, against a bar of 9% and 39% for predicting no change", "least_change_taken_as_resolved": "26%"}, "mean bond length": {"bar": "missed, with an error in a change of 2.7% among films, against a bar of 2% and 22% for predicting no change", "least_change_taken_as_resolved": "4%"}, "mean coordination number": {"bar": "missed, with an error in a change of 13% (15% among films), against a bar of 10% and 69% for predicting no change", "least_change_taken_as_resolved": "17%"}}}, "atoms_in_the_cell": {"Al": 10, "Hf": 25, "O": 65}, "density_g_per_cm3": 8.214, "youngs_modulus_gpa": 158.753, "mean_coordination": 6.286, "mean_bond_length_angstrom": 2.06, "formation_energy_ev_per_atom": -3.589, "static_dielectric_constant": 17.015, "refractive_index": 2.009, "tauc_gap_ev": 5.499, "bulk_modulus_gpa": 148.226, "shear_modulus_gpa": 60.066, "electronic_dielectric_constant": 3.932, "hse06_gap_between_levels_at_gamma_ev": 5.155, "failures": [], "structure_from_the_learned_potential": {"cubic_cell_side_angstrom": 10.571, "positions_angstrom": {"Al": [[0.203, 2.171, 4.243], [4.242, 0.664, 8.356], [2.459, 4.811, 0.498], [4.732, 9.666, 0.009], [8.06, 8.593, 0.483], [2.903, 1.55, 0.557], [9.338, 10.347, 8.27], [1.535, 1.559, 6.789], [6.014, 8.885, 2.333], [9.57, 2.185, 7.45]], "Hf": [[6.87, 8.573, 8.148], [8.355, 4.034, 1.665], [5.564, 5.811, 6.844], [2.683, 3.899, 8.241], [0.225, 10.034, 0.793], [8.197, 6.625, 3.497], [0.31, 3.001, 10.263], [7.91, 5.518, 9.093], [1.433, 9.349, 7.801], [0.974, 5.211, 3.144], [4.462, 2.424, 5.407], [4.849, 5.304, 3.222], [9.532, 7.154, 6.34], [5.113, 1.283, 2.673], [6.938, 0.067, 5.551], [0.159, 6.563, 10.081], [2.205, 0.032, 3.586], [5.143, 3.774, 10.41], [8.514, 0.865, 3.067], [8.079, 3.579, 5.198], [3.119, 7.832, 2.053], [6.535, 2.596, 7.792], [2.45, 7.172, 5.461], [7.881, 1.07, 0.03], [3.432, 7.078, 8.883]], "O": [[9.549, 5.574, 2.485], [7.938, 1.039, 7.243], [9.253, 2.405, 0.912], [6.426, 9.592, 0.676], [1.499, 7.703, 9.105], [7.434, 6.542, 7.213], [9.821, 2.62, 5.733], [4.618, 3.268, 3.612], [0.182, 9.824, 9.357], [8.33, 3.594, 7.468], [7.538, 7.31, 9.849], [6.704, 1.958, 4.606], [5.966, 3.843, 6.123], [8.08, 9.899, 9.498], [5.299, 7.205, 8.287], [3.095, 8.232, 7.178], [8.84, 10.262, 1.377], [9.723, 6.298, 8.339], [8.737, 7.975, 4.736], [6.286, 8.979, 6.315], [3.266, 5.605, 7.2], [3.747, 5.196, 9.661], [5.052, 7.332, 2.582], [5.361, 1.157, 6.84], [9.847, 8.071, 0.54], [1.431, 1.107, 5.078], [2.727, 8.641, 4.113], [1.805, 6.48, 1.069], [1.667, 9.308, 1.903], [8.744, 0.135, 4.822], [2.687, 0.397, 7.51], [1.021, 4.06, 1.374], [7.547, 7.89, 2.103], [0.064, 0.501, 7.199], [8.859, 8.829, 7.401], [0.108, 0.785, 2.985], [3.507, 0.293, 10.032], [4.765, 6.213, 5.09], [5.37, 9.894, 8.841], [4.06, 4.75, 1.435], [9.37, 4.795, 10.443], [6.945, 4.935, 3.225], [4.102, 0.714, 4.445], [0.739, 8.257, 6.321], [9.005, 2.905, 3.449], [0.831, 2.799, 8.056], [4.39, 9.787, 1.976], [6.615, 2.262, 9.725], [1.186, 3.567, 4.0], [2.572, 3.078, 10.253], [4.397, 2.645, 8.57], [6.871, 4.636, 0.449], [8.668, 5.437, 5.216], [9.375, 1.633, 9.203], [1.084, 1.233, 0.334], [2.92, 1.33, 2.313], [0.699, 6.248, 4.967], [1.285, 4.919, 9.495], [2.816, 6.123, 3.431], [2.81, 2.892, 6.433], [4.685, 2.114, 0.873], [7.036, 1.823, 1.854], [6.553, 10.246, 3.403], [6.119, 4.584, 8.561], [3.875, 8.077, 0.061]]}}, "structure_relaxed_by_dft": {"cubic_cell_side_angstrom": 10.528, "positions_angstrom": {"Al": [[0.191, 2.151, 4.212], [4.214, 0.658, 8.317], [2.435, 4.797, 0.487], [4.707, 9.639, 0.016], [8.038, 8.57, 0.472], [2.884, 1.553, 0.555], [9.301, 10.309, 8.25], [1.512, 1.564, 6.745], [5.994, 8.845, 2.326], [9.522, 2.18, 7.417]], "Hf": [[6.859, 8.523, 8.119], [8.312, 4.001, 1.66], [5.544, 5.793, 6.818], [2.65, 3.898, 8.187], [0.225, 10.008, 0.828], [8.145, 6.601, 3.489], [0.296, 2.984, 10.215], [7.884, 5.464, 9.041], [1.413, 9.328, 7.768], [0.964, 5.179, 3.142], [4.429, 2.406, 5.381], [4.826, 5.268, 3.205], [9.525, 7.104, 6.303], [5.097, 1.292, 2.66], [6.9, 0.056, 5.522], [0.151, 6.541, 10.052], [2.221, 0.009, 3.574], [5.104, 3.77, 10.352], [8.479, 0.849, 3.055], [8.032, 3.565, 5.165], [3.112, 7.791, 2.058], [6.494, 2.582, 7.754], [2.462, 7.128, 5.469], [7.823, 1.066, 0.032], [3.419, 7.073, 8.856]], "O": [[9.504, 5.561, 2.479], [7.895, 1.04, 7.215], [9.211, 2.375, 0.918], [6.395, 9.578, 0.679], [1.478, 7.676, 9.06], [7.411, 6.509, 7.18], [9.789, 2.624, 5.711], [4.592, 3.242, 3.583], [0.184, 9.808, 9.339], [8.287, 3.597, 7.453], [7.529, 7.27, 9.807], [6.661, 1.945, 4.571], [5.928, 3.821, 6.09], [8.037, 9.849, 9.457], [5.286, 7.177, 8.264], [3.098, 8.233, 7.16], [8.785, 10.217, 1.361], [9.693, 6.249, 8.29], [8.741, 7.951, 4.702], [6.27, 8.911, 6.278], [3.241, 5.612, 7.156], [3.716, 5.185, 9.598], [5.063, 7.288, 2.582], [5.335, 1.135, 6.796], [9.818, 8.058, 0.548], [1.417, 1.086, 5.047], [2.75, 8.584, 4.102], [1.787, 6.461, 1.05], [1.676, 9.257, 1.903], [8.73, 0.164, 4.824], [2.667, 0.416, 7.473], [1.0, 4.047, 1.366], [7.527, 7.868, 2.082], [0.055, 0.501, 7.167], [8.846, 8.783, 7.378], [0.107, 0.758, 2.942], [3.472, 0.286, 9.988], [4.727, 6.174, 5.063], [5.356, 9.862, 8.809], [4.027, 4.741, 1.42], [9.325, 4.756, 10.401], [6.921, 4.875, 3.248], [4.099, 0.691, 4.426], [0.757, 8.226, 6.272], [8.991, 2.892, 3.439], [0.812, 2.792, 8.02], [4.369, 9.74, 1.986], [6.593, 2.292, 9.689], [1.202, 3.531, 3.98], [2.578, 3.08, 10.205], [4.372, 2.626, 8.518], [6.827, 4.624, 0.456], [8.634, 5.417, 5.2], [9.326, 1.621, 9.165], [1.083, 1.24, 0.335], [2.909, 1.332, 2.306], [0.71, 6.183, 4.989], [1.265, 4.897, 9.45], [2.807, 6.083, 3.413], [2.779, 2.896, 6.389], [4.672, 2.092, 0.85], [7.014, 1.848, 1.854], [6.542, 10.202, 3.392], [6.066, 4.574, 8.517], [3.866, 8.048, 0.074]]}}, "run_times": ["melt and quench on the learned potential PET-MAD-S 1.6 (with VASP's single points, to correct its pressure), 3 runs (100 to 103 atoms): 6,638 to 7,335 s each on 4 vCPUs (AMD EPYC).", "r²SCAN+rVV10 relaxation in VASP, 6 runs (100 to 103 atoms): 352 to 799 s each on 16 vCPUs (AMD EPYC).", "r²SCAN response to a field in VASP, 4 runs (100 to 103 atoms): 691 to 1,791 s each on 16 vCPUs (AMD EPYC, Intel Xeon).", "r²SCAN+rVV10 force constants in VASP, 4 runs (100 to 103 atoms): 511 to 853 s each on 16 vCPUs (AMD EPYC).", "r²SCAN+rVV10 elastic constants in VASP, 6 runs (100 to 103 atoms): 725 to 1,774 s each on 16 vCPUs (AMD EPYC, Intel Xeon).", "HSE06 levels in VASP, 4 runs (100 to 103 atoms): 146 to 278 s each on 16 vCPUs (AMD EPYC).", "r²SCAN optical spectrum in VASP, 4 runs (100 to 103 atoms): 496 to 836 s each on 16 vCPUs (AMD EPYC).", "melt and quench on the learned potential PET-MAD-S 1.6, 3 runs (100 to 103 atoms): 4,710 to 4,910 s each on 4 vCPUs (AMD EPYC)."]}